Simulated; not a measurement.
{"formula": "SrCa3Si4", "space_group": "Pmm2", "property": "plasma frequency and Fermi velocity", "method": {"name": "r²SCAN", "program": "The DFT code and BoltzTraP2 26.3.1", "known_error": "In our tests on 28 metals, its plasma frequencies missed the measured ones by 13% in the median and were mostly too high, most of all in the magnets Fe and FeSn, at 1.7 and 2.6 times the measured."}, "notes": ["BoltzTraP2 interpolated the bands from 1235 irreducible k-points. The sums over the Fermi surface are at 300 K, without spin–orbit coupling. The plasma frequency is Drude's, unscreened. All electrons are taken to have one mean free path λ, which isn't calculated. Correlations that make electrons heavier are left out."], "structure": {"cell": {"a": 3.937, "b": 4.607, "c": 10.913}, "sites": [["Sr", "1a", 0, 0, 0], ["Ca", "1b", 0, 0.5, 0.4987], ["Ca", "1c", 0.5, 0, 0.7174], ["Ca", "1d", 0.5, 0.5, 0.2286], ["Si", "1a", 0, 0, 0.2967], ["Si", "1b", 0, 0.5, 0.7834], ["Si", "1c", 0.5, 0, 0.431], ["Si", "1d", 0.5, 0.5, 0.9166]], "relaxed_in": "r²SCAN", "starting_structure": "a calculated one from the Materials Project"}, "values": {"plasma_frequency_eV": 2.46, "rms_fermi_velocity_1e5_m_per_s": 4.03, "resistivity_times_mean_free_path_1e-16_ohm_m2": 35.7, "lowest_plasma_frequency_eV": 1.63, "highest_plasma_frequency_eV": 3.07, "resistivity_times_mean_free_path_along_best_axis_1e-16_ohm_m2": 23.9, "resistivity_times_mean_free_path_along_worst_axis_1e-16_ohm_m2": 69.0}, "ground_state": {"method": "r²SCAN", "program": "dft", "energy_above_hull_meV_per_atom": 10, "magnetic_order": "none"}, "notes_on_the_results": {"notes": ["The plasma frequency is 3.07 eV along a, 2.46 along b and 1.63 along c, with a root mean square of 2.46. On their own k-mesh, these sums have 0.35 states per eV and atom at the Fermi level.", "The resistivity times λ is 23.9 × 10⁻¹⁶ Ω m² along a, 36.0 along b and 69.0 along c, with a harmonic mean of 35.7."]}, "run_times": {"this_property": ["r²SCAN single point with band energies (8 atoms, 240 k-points, bands at 72 k-points): 23 s on 4 vCPUs (AMD EPYC).", "r²SCAN single point with band energies, 6 runs (8 atoms, 240 k-points): from 9 s (bands at 195 k-points) to 23 s (bands at 1,235 k-points) on 16 vCPUs (AMD EPYC), summing to 86 s.", "BoltzTraP2, band interpolation and Boltzmann transport, 4 runs (8 atoms): from 4 s (4 bands, 72 irreducible k-points) to 13 s (5 bands, 1,235 irreducible k-points) on 4 vCPUs (AMD EPYC), summing to 27 s.", "Together these used 26 vCPU-minutes."]}}